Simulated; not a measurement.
{"formula": "Ba3SrMg2Te2O12", "space_group": "R3m", "property": "second-order optical susceptibility", "method": {"name": "r²SCAN perturbation theory to third order, for the electrons at low frequency with the ions held", "program": "The DFT code, with our own scripts for the figures over directions", "known_error": "In our tests on 17 crystals with gaps over 1.5 eV in r²SCAN, a main entry was typically 15% from the one measured with infrared light and at worst 3 times it, in NaNO₂, and small entries were far rougher."}, "notes": ["The response has local fields but no excitons, and keeps r²SCAN's own gap, which is about 3.0 eV on its k-mesh, though a mesh can miss the band edges.", "d is half of χ⁽²⁾, in Voigt's notation with x along a and z along c. Symmetry, and Kleinman's at low frequency, gives the entries that aren't listed, and all change sign in the inverted crystal.", "A powder's d is Kurtz and Perry's root mean square over orientations, which ignores phase matching. The largest d is a size, without its sign.", "Miller's ratio is the powder's d over the cube of the mean linear susceptibility.", "The values leave out spin–orbit coupling.", "The remaining notes are on the crystal's structure and ground state.", "The gap in r²SCAN is typically 20 to 30% too narrow, by our tests."], "structure": {"cell": {"a": 5.719, "c": 27.992}, "sites": [["Ba", "3a", 0, 0, 0], ["Ba", "3a", 0, 0, 0.2495], ["Ba", "3a", 0, 0, 0.4992], ["Sr", "3a", 0, 0, 0.7498], ["Mg", "3a", 0, 0, 0.1242], ["Mg", "3a", 0, 0, 0.6251], ["Te", "3a", 0, 0, 0.3753], ["Te", "3a", 0, 0, 0.8739], ["O", "9b", 0.1579, 0.8421, 0.8335], ["O", "9b", 0.1608, 0.8392, 0.336], ["O", "9b", 0.1739, 0.8261, 0.0815], ["O", "9b", 0.1741, 0.8259, 0.5807]], "relaxed_in": "r²SCAN", "starting_structure": "a calculated one from the Materials Project"}, "values": {"powder_d_pm_per_V": 0.18, "largest_d_with_pump_and_harmonic_polarised_alike_pm_per_V": 0.26, "light_polarised_for_that_d": "along c", "d_pm_per_V": {"d33": -0.26, "d22": 0.17, "d31": 0.11}, "refractive_indices_for_light_polarised": {"across c": 1.918, "along c": 1.917}, "miller_ratio_pm_per_V": 0.009}, "ground_state": {"method": "r²SCAN", "program": "dft", "energy_above_hull_meV_per_atom": 5, "magnetic_order": "none"}, "run_times": {"this_property": ["r²SCAN DFPT Raman tensors and χ⁽²⁾ with their ground state (20 atoms, 3×3×3 k-mesh, 5×5×5 k-mesh for the density and further k-points of its own for the field's response): 92 s on 16 vCPUs (AMD EPYC)."]}}